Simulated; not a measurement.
{"formula": "LaFeO3", "space_group": "Pnma", "property": "a calculation that gave no result", "of": "relaxed structure and ground state", "method": {"name": "rVV10", "program": "VASP 6.6.1", "in_general": "The crystal is relaxed with density functional theory in VASP, a plane-wave PAW code, using rVV10, a nonlocal van der Waals functional, with spin. DFT starts from a learned potential's guess (PET-MAD or PET-OMat) where that lies near the starting structure, and from the starting structure too where the guess goes far. A few collinear magnetic orders are tried wherever a moment survives, and the relaxation keeps the starting symmetry unless such an order lowers it. All this is at 0 K, for perfectly ordered crystals, without zero-point energy, spin–orbit coupling or a Hubbard U. VASP gives the energies, forces and stresses, and our own optimiser moves the atoms and the cell, with the stress corrected for the finite cutoff."}, "notes": ["Its times may leave out other runs that it had begun."], "structure": {"relaxed_in": null, "starting_structure": "a measured one from the Crystallography Open Database", "before_relaxation": {"space_group": "Pnma", "cell": {"a": 5.565, "b": 7.852, "c": 5.555}, "sites": [["La", "4c", 0.0289, 0.25, 0.4933], ["Fe", "4a", 0, 0, 0], ["O", "4c", 0.486, 0.25, 0.5741], ["O", "8d", 0.2173, 0.5394, 0.7182]]}}, "notes_on_the_results": {"notes": ["The electrons did not reach self-consistency."]}, "run_times": {"this_calculation": ["VASP, rVV10 single point, 29 runs: from 87 s (20 atoms, 24 k-points, spin-polarised, light settings) to 2.3 h (80 atoms, 16 k-points, spin-polarised, light settings) on 32 vCPUs, summing to 10 h.", "The learned potential PET-OMat, finite-difference Hessian to precondition DFT's relaxation, 5 runs: from 8 s (20 atoms) to 18 s (40 atoms) on 4 vCPUs, summing to 68 s.", "VASP, rVV10 relaxation, 4 runs (spin-polarised): from 23 min (20 atoms, 72 k-points, 6 steps) to 4.4 h (40 atoms, 36 k-points, 13 steps) on 32 vCPUs (AMD EPYC), summing to 6.0 h.", "VASP, rVV10 relaxation, with its SCF unconverged (40 atoms, 48 k-points, spin-polarised): 4.1 h on 32 vCPUs (Intel Xeon).", "VASP, check of an input that wasn't run, unfinished, 2 runs: 2 to 3 s each on 32 vCPUs.", "VASP, rVV10 relaxation, unfinished (40 atoms, 48 k-points, spin-polarised): 5.0 h on 32 vCPUs (Intel Xeon).", "VASP, rVV10 single point, with its SCF unconverged, 2 runs (40 atoms, 96 k-points, spin-polarised): 8.3 to 9.1 h each on 32 vCPUs.", "Together these used 1368 vCPU-hours."]}}